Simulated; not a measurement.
{"formula": "FeN", "space_group": "F-43m", "property": "piezoelectric response", "method": {"name": "PBEsol+U (U = 3.5 eV on Fe), from the Berry phases and stresses of strained cells, the Born charges and the vibrations at Γ, at 0 K, in its magnetic order and averaged over that order's domains", "program": "dft", "known_error": "In our tests of r²SCAN on three crystals like wurtzite, d₃₃ was 2 to 20% from the measured one, and a soft crystal's coefficients, or those whose electrons' and atoms' parts largely cancel, can be much further off; none of those tests was in PBEsol+U."}, "notes": ["The coefficients are the independent ones of one structural domain, in Voigt's notation, with x along a and y in the plane of a and b. e is for a held strain, and d for a free crystal.", "The remaining notes are on the crystal's structure and ground state.", "r²SCAN can choose the wrong magnetic order, or give one to a crystal that really has none."], "caution": "Some of these results are doubtful; see the notes after them.", "structure": {"cell": {"a": 4.44}, "sites": [["Fe", "4a", 0, 0, 0], ["N", "4c", 0.25, 0.25, 0.25]], "relaxed_in": "r²SCAN", "starting_structure": "a measured one from the Crystallography Open Database"}, "values": {"largest_longitudinal_e_C_per_m2": 0.57, "largest_longitudinal_d_pC_per_N": 3.9, "largest_shear_d_pC_per_N": 6.7, "size_of_hydrostatic_d_pC_per_N": 0.0, "largest_longitudinal_g_mV_m_per_N": 19.7, "largest_thickness_coupling_k2_percent": 0.6, "largest_shear_thickness_coupling_k2_percent": 1.7, "largest_clamped_film_e31f_C_per_m2": 0.54, "largest_harvesting_figure_GPa": 1.5, "e_C_per_m2": {"e14": -0.49}, "d_pC_per_N": {"d14": -6.7}, "elastic_constants_GPa": {"C11": 220, "C12": 144, "C44": 72.9}}, "ground_state": {"method": "r²SCAN", "program": "dft", "energy_above_hull_meV_per_atom": 0, "magnetic_order": "antiferromagnetic"}, "notes_on_the_results": {"notes": ["Perturbation theory here doesn't take r²SCAN with spin, so the crystal was relaxed again in PBEsol+U, with a U of 3.5 eV on Fe. These results are for that crystal, and the structure that is given is the one from which it began. The new cell is 2.2% larger, and its gap on the k-mesh is 0.50 eV. Part of any difference from a crystal whose values are in another functional is then the functional's.", "The longitudinal e is largest in size along [111], at −0.57 C/m². Of that, −2.43 comes from the electrons with the atoms held, and +1.86 from the atoms' shifts, which follow the vibration at 522 cm⁻¹ (80% N and 20% Fe, by kinetic energy).", "A plate's most nearly longitudinal thickness vibration has a coupling k² of up to 0.6%, with the plate's normal along [111]. Along it, the static permittivity with the cell held is 21.9, and the stiffness against stretching is 267 GPa. A shear thickness vibration's k² is up to 1.7%, with the normal along [110].", "In a film that its substrate holds in the plane, the transverse coefficient e₃₁,f, which is the charge on its faces for a stretch in the plane, is up to 0.54 C/m² in size, with the film's normal along (x, y, z) = (0.56, 0.56, 0.61). The harvesting figure e₃₁,f²/ε is up to 1.5 GPa, with the normal along (x, y, z) = (0.56, 0.56, 0.61), where the film's relative permittivity is 22.1.", "In size, the largest longitudinal d is 3.9 pC/N, along [111]. The largest voltage coefficient g of a plate with electrodes on its faces, which is d over the free crystal's permittivity, both along its normal, is 19.7 mV m/N, along [111]. The largest shear coefficient of any cut is 6.7 pC/N in size, with the field along [001], and the shear in the plane normal to the field. The crystal isn't polar, so an equal pressure on all sides gives no polarisation.", "The electrons' and the atoms' parts largely cancel, so e and the figures that follow from it are rough.", "The remaining notes are on the crystal's structure and ground state.", "Its volume ends 10% larger than in the measured structure from which it began, which is beyond the usual error.", "Calculated moments can open a gap as narrow as this crystal's in one that is really a metal, as r²SCAN's do in TaSe₂, though a real gap may also be wider."]}, "run_times": {"this_property": ["PBEsol+U single point, 3 runs (8 atoms, spin-polarised): from 4 s (5×5×5 k-mesh) to 11 s (432 k-points) on 4 vCPUs (AMD EPYC), summing to 25 s.", "PBEsol+U relaxation (8 atoms, 200 k-points, spin-polarised, 5 steps): 21 s on 4 vCPUs (AMD EPYC).", "PBEsol+U single point with band energies, 2 runs (8 atoms, 432 k-points, spin-polarised): 12 s (bands at 21 k-points) and 26 s (bands at 115 k-points) on 4 vCPUs (AMD EPYC).", "PBEsol+U DFPT Γ-point phonons, permittivity and Born charges with their ground state (8 atoms, 245 k-points, 480-point k-mesh for the field's response in a reduced basis, spin-polarised): 5.8 min on 16 vCPUs (AMD EPYC).", "PBEsol+U single point with Berry-phase polarisation, 5 runs (8 atoms, 8×8×8 k-mesh, spin-polarised): 22 to 41 s each on 4 vCPUs (AMD EPYC), summing to 2.7 min.", "Together these used 1.8 vCPU-hours."]}}